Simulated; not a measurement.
{"formula": "GdAuSe2", "space_group": "P-42_1m", "property": "electric field gradients and quadrupole couplings", "method": {"name": "r²SCAN", "program": "dft", "known_error": "These runs use the DFT code's usual PAW data, as the ground state did."}, "notes": ["The gradients are for atoms at rest. Vzz is the tensor's principal value of largest size. A coupling is the size of eQVzz/h, for the isotope's tabulated quadrupole moment Q (Stone, IAEA, INDC(NDS)-0833, 2021).", "Spin–orbit coupling is left out, which can move the gradients at and beside Gd and Au. In our tests it moved some heavy elements' by next to nothing, and Bi's in Bi₂Se₃ by over half.", "The gradient at Gd is less sure than the known error says: in our tests on three metals, Gd's was 0.4 to 1.6 times the measured one.", "The gradients are those of the magnetic state, whose order, uneven filling of the orbitals or slight distortion can give a site a gradient or an asymmetry that the structure's symmetry forbids. Where it makes a site's atoms differ, the largest is given. An NQR line leaves out the hyperfine field of that order, which would split it.", "The remaining notes are on the crystal's structure and ground state.", "r²SCAN can choose the wrong magnetic order, or give one to a crystal that really has none."], "caution": "Some of these results are doubtful; see the notes after them.", "values": {"sites": {"Gd": {"Vzz_1e21_V_per_m2": -6.58, "asymmetry": 0.66, "isotope": "155Gd", "quadrupole_coupling_size_MHz": 202, "highest_NQR_line_MHz": 108}, "Au": {"Vzz_1e21_V_per_m2": 10.3, "asymmetry": 0.0, "Vzz_axis": "along c", "isotope": "197Au", "quadrupole_coupling_size_MHz": 136, "highest_NQR_line_MHz": 67.8}, "Se": {"Vzz_1e21_V_per_m2": 18.7, "asymmetry": 0.81}}}, "structure": {"cell": {"a": 6.609, "c": 4.517}, "sites": [["Gd", "2c", 0, 0.5, 0.1935], ["Au", "2a", 0, 0, 0], ["Se", "4e", 0.2001, 0.7001, 0.7149]], "relaxed_in": "r²SCAN", "starting_structure": "a calculated one from the Alexandria database"}, "ground_state": {"method": "r²SCAN", "program": "dft", "energy_above_hull_meV_per_atom": 83, "magnetic_order": "antiferromagnetic"}, "notes_on_the_results": {"notes": ["By Löwdin's projections in the DFT code, Au's d orbitals hold 9.76 electrons, and dxy + dx²−y² − (dxz + dyz)/2 − dz² is −0.04, with z along the axis of Vzz. These counts move charge from anions to cations, so they compare only between sites with like neighbours, and to about 0.03 electron. A positive imbalance makes Vzz more positive, but uneven p orbitals, which aren't counted, often outweigh it.", "The gradient at Au is less sure than the known error says. Those of linear gold(I) were 11 to 38% too small, and those of square-planar gold(III) up to 1.9 mm/s off, most of all where the measured one is near zero.", "Where the asymmetry is near 1, Vzz's sign and axis say little.", "The remaining notes are on the crystal's structure and ground state.", "Another structure of this formula, one built by analogy with a form of GdCuSe₂, in space group Pbcm, lies 18 meV per atom below the crystal.", "At its size, the gap in r²SCAN is typically 20 to 40% too narrow, by our tests, and can be under half the real one."]}, "run_times": {"this_property": ["r²SCAN single point with electric field gradients (16 atoms, 96 k-points, spin-polarised): 3.5 min on 4 vCPUs (Intel Xeon).", "r²SCAN single point (16 atoms, 96 k-points, spin-polarised): 88 s on 16 vCPUs (Intel Xeon).", "Together these used 37 vCPU-minutes."]}}